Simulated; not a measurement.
{"formula": "Al2O3", "space_group": "Pna2_1", "property": "point defect", "of": {"defect": "Cl on O's site", "site": ["O", "4a", 0.0186, 0.1685, 0.1411]}, "method": {"name": "r²SCAN supercell at one k-point, searched from several starting structures in PBEsol, corrected for its size, and set against HSE06's band edges", "program": "VASP 6.6.1, with our DFT code for the band edges and the permittivity, and pydefect 0.10.1 for the correction", "known_error": "Twenty donors' levels were 0.15 eV from measured ones on average, but the seven deeper than 0.1 eV were 0.4 off and the worst 1.4; formation energies were 0.5 eV off for Schottky and Frenkel pairs, nearly all in halides, and a like calculation of neutral oxygen vacancies was 0.8 eV off."}, "notes": ["The remaining notes are on the crystal's structure and ground state.", "A real form can lie above another if it is made at high pressure or temperature. DFT can also misrank two forms, as r²SCAN puts rutile above anatase, and hcp Co above bcc.", "The gap in r²SCAN is typically 20 to 30% too narrow, by our tests."], "caution": "Some of these results are doubtful; see the notes after them.", "values": {"host_band_gap_eV": 7.0, "stable_charges": null, "transition_levels": [{"charges": "+1/0", "above_valence_band_eV": null, "below_conduction_band_eV": null}], "formation_energy_with_fermi_level_at_valence_band_top_eV": {"+1": -1.85, "0": null}, "formation_energy_with_fermi_level_in_mid_gap_eV": 1.64, "growth_for_these_energies": {"favours_the_defect": "most", "chemical_potentials_from_elements_at_0_K_eV": {"Cl": -2.42, "O": -5.47}, "in_equilibrium_with": ["elemental Al", "solid AlOCl from the Materials Project"]}}, "structure": {"cell": {"a": 4.837, "b": 8.312, "c": 8.937}, "sites": [["Al", "4a", 0.1732, 0.0305, 0], ["Al", "4a", 0.1837, 0.66, 0.0098], ["Al", "4a", 0.1861, 0.346, 0.7881], ["Al", "4a", 0.177, 0.3476, 0.2007], ["O", "4a", 0.0204, 0.8243, 0.1288], ["O", "4a", 0.0216, 0.4881, 0.6353], ["O", "4a", 0.0186, 0.1685, 0.1411], ["O", "4a", 0.1567, 0.6686, 0.3742], ["O", "4a", 0.157, 0.999, 0.4054], ["O", "4a", 0.1567, 0.3388, 0.3997]], "relaxed_in": "r²SCAN", "starting_structure": "a measured one from the Crystallography Open Database"}, "ground_state": {"method": "r²SCAN", "program": "our DFT code", "energy_above_hull_meV_per_atom": 25, "magnetic_order": "none"}, "notes_on_the_results": {"notes": ["Charges from +1 to −1 were calculated, in a supercell of 80 atoms whose images lie 9.6 Å apart. There, at one mean-value k-point, away from Γ, VASP relaxed eleven defect structures with PBEsol, and then, with r²SCAN, the best at each charge that the defect held. A relaxation stops, often at its first step in the second functional, once it is predicted to gain under 4 meV more in the first or 8 meV in the second, and that gain is counted. One that runs out of steps may have up to 50 meV left. The size correction (after Kumagai and Oba) uses a static permittivity of 11.0 to 11.5 by axis. Of three sites it is on the one that is lowest at a charge of +1, by 0.94 and 1.41 eV in PBEsol. Its other charges were started only there, and on another site its levels may differ. Of the six sites that O has, only three were calculated.", "Aligned by the mean electrostatic potential, HSE06's valence-band top lies 0.92 eV below r²SCAN's, and its conduction-band bottom 0.08 eV above r²SCAN's, whose gap is 6.00 eV with the supercell's settings. Unless it is said below, a deep level stays put while those edges move, so its depth changes by that edge's shift.", "The level (+1/0) isn't settled: at a charge of 0, the search for a trapped electron found only one that has at most a quarter of its orbital on any one atom, and whose depth this method can't give. Such a carrier can still be a small polaron that one atom shares with its neighbours. By r²SCAN or r²SCAN+rVV10, with the self-interaction taken out, most that we examined had over two thirds of their orbital on seven atoms. Whatever that state's energy, the charges +1 and −1 cross 6.68 eV above the valence-band top and 0.32 eV below the conduction-band bottom, so the donor level is at least that deep.", "At a charge of +1, it has 2 Al at 2.07 to 2.18 Å, where O had 3 Al at 1.74 to 1.86 Å (of which 1 Al is now 2.80 Å away), and one Al atom has moved 1.2 Å away from the defect's site. At a charge of −1, it has 2 Al at 2.17 to 2.20 Å, where O had 3 Al at 1.74 to 1.86 Å (of which 1 Al is now 2.90 Å away), and one Al atom has moved 1.2 Å away from the defect's site.", "These further numbers aren't settled. A state at a charge of 0 isn't counted, since a carrier might trap itself more deeply. If it is counted, then by r²SCAN's own states, at +1, 0 and −1, the metastable (+1/0) lies 0.28 eV below the conduction-band bottom. At a charge of 0 the search for a trapped electron found one that is bound by 1.06 eV, but only 22% of it lies on its leading atom. The distortion that traps the electron costs 2.44 eV, so that its light would peak at 3.50 eV.", "Whether a charge more negative than 0 is stable isn't known, since that turns on an energy that this method can't give.", "These numbers aren't settled, and are only for information. The charges that came out stable are +1 and −1. With the Fermi level at the valence-band top, the formation energy came out at 5.10 eV or less at a charge of 0 and 11.51 eV at −1. A bound isn't a run's energy, but that of the next charge with a weakly bound carrier added. Counted from the valence-band top, the runs put the level (+1/−1) at 6.68 eV.", "Cl₂ and O₂ are taken as no richer than at 1000 K and 1 bar, and all else is at 0 K. With the Fermi level less than 1.85 eV above the valence-band top its energy is below zero, so it would form until it had pushed the Fermi level back.", "Only the nearest neighbours are listed, so longer bonds may be left out. HSE06 often makes so wide a gap too narrow, by a few tenths of an eV or, in the widest, by over 2 eV, so levels may lie further from one edge or both than is given, and one just inside the true gap may be missed. The edges' error also passes into the formation energies of charged states, and of those with a shallow or localised carrier.", "The remaining notes are on the crystal's structure and ground state.", "The crystal lies 25 meV per atom above another structure of this formula, a measured one (COD 2300448) in space group R-3c."]}, "run_times": {"this_property": ["Our DFT code, r²SCAN single point (40 atoms, 24 k-points): 17 s on 4 vCPUs (AMD EPYC).", "Our DFT code, HSE06 single point (40 atoms, 16 k-points): 67 s on 16 vCPUs (AMD EPYC).", "Our DFT code, r²SCAN single point with band energies (40 atoms, 54 k-points, bands at 4 k-points): 10 s on 16 vCPUs (AMD EPYC).", "Our DFT code, r²SCAN DFPT Γ-point phonons, permittivity and Born charges with their ground state (40 atoms, 24 k-points, further k-points of its own for the field's response): 94 s on 16 vCPUs (AMD EPYC).", "pydefect, finite-size charge corrections, 13 runs: 1 to 2 s each on 4 vCPUs (Intel Xeon), summing to 25 s.", "Its runs, timed or not, include those on the perfect crystal, and any on an element, but not those behind its hull of competing phases."]}}